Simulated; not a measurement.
{"formula": "Mg2InPN4", "space_group": "Pmn2_1", "property": "surface energy and band edges", "of": {"face": "(1 0 0)", "terminations": ["InPN2, with N at 1.34 Å beneath it as cut", "N, with 2 Mg at 0.27 Å beneath it as cut"]}, "method": {"name": "r²SCAN on a slab", "program": "dft"}, "notes": ["The cut breaks 6.8 Mg–N (2.04 to 2.08 Å), 3.4 In–N (2.19 Å) and 3.4 P–N (1.67 Å) bonds per nm², for the two new faces together.", "The slab's two sides differ, so its energy and stress are their means, and any pair of numbers is in the order of the terminations.", "The slab is bare and stoichiometric. A learned potential (PET-OMat) chose its cut.", "The remaining notes are on the crystal's structure and ground state.", "The gap in r²SCAN is typically 20 to 30% too narrow, by our tests."], "caution": "Some of these results are doubtful; see the notes after them.", "structure": {"cell": {"a": 6.433, "b": 5.662, "c": 5.23}, "sites": [["Mg", "4b", 0.2472, 0.169, 0], ["In", "2a", 0, 0.3522, 0.4981], ["P", "2a", 0, 0.676, 0.9925], ["N", "2a", 0, 0.3938, 0.0828], ["N", "2a", 0, 0.6898, 0.6775], ["N", "4b", 0.2078, 0.8188, 0.1046]], "relaxed_in": "r²SCAN", "starting_structure": "a calculated one from the Alexandria database", "slab": {"atoms": 48, "thickness_A": 19.3, "surface_cell": {"a": 5.23, "b": 5.66, "gamma": 90.0}}}, "values": {"mean_surface_energy_J_per_m2": null, "ionisation_energy_eV": null, "electron_affinity_eV": null}, "ground_state": {"method": "r²SCAN", "program": "dft", "energy_above_hull_meV_per_atom": 8, "magnetic_order": "none"}, "notes_on_the_results": {"notes": ["As cut, the slab has an electric field inside, from a polar cut or from charge that passes between its sides, and it wasn't relaxed. Another termination of this face needn't have one. Such a field tilts a slab's levels, and makes its energy depend on its thickness. So its figures are unreliable, and none is given as a value."], "on_the_method": {"known_error": "None applies, since it gives no value."}}, "run_times": {"this_property": ["The learned potential PET-OMat, first guess at the structure, which DFT may not use (16 atoms): 15 s on 4 vCPUs (Intel Xeon).", "The learned potential PET-OMat, screening and relaxations of candidate slabs, 4 runs (at most 128 atoms): from 2.0 min (1 face) to 13 min (13 faces) on 16 vCPUs (AMD EPYC), summing to 21 min.", "r²SCAN relaxation in a fixed cell (32 atoms, 12 k-points, cell with vacuum, 5 steps): 41 s on 4 vCPUs (Intel Xeon Platinum 8375C).", "r²SCAN relaxation in a fixed cell, 2 runs (cell with vacuum, 5 steps): 4 s (48 atoms, 8 k-points) and 5 s (112 atoms, 4 k-points) on one H100 GPU.", "r²SCAN single point, 5 runs: from 10 s (16 atoms, 80 k-points) to 49 s (48 atoms, 12 k-points, cell with vacuum) on 4 vCPUs (Intel Xeon), summing to 1.9 min.", "r²SCAN single point (112 atoms, 4 k-points, cell with vacuum): 43 s on 16 vCPUs (AMD EPYC).", "r²SCAN relaxation in a fixed cell, 3 runs (cell with vacuum): from 28 s (48 atoms, 12 k-points, 4 steps) to 1.9 min (176 atoms, 4 k-points, 6 steps) on 16 vCPUs (Intel Xeon), summing to 3.2 min.", "r²SCAN single point, 10 runs: from 14 s (48 atoms, 16 k-points, cell with vacuum) to 7.9 min (96 atoms, 60 k-points, cell with vacuum) on 16 vCPUs (Intel Xeon), summing to 16 min.", "r²SCAN single point, 4 runs: from 17 s (32 atoms, 6 k-points, cell with vacuum) to 40 s (32 atoms, 32 k-points) on 4 vCPUs (Intel Xeon), summing to 2.0 min.", "r²SCAN single point with band energies, 3 runs (cell with vacuum): from 55 s (48 atoms, 16 k-points, bands at 22 k-points) to 7.7 min (176 atoms, 4 k-points, bands at 13 k-points) on 16 vCPUs (Intel Xeon), summing to 11 min.", "r²SCAN single point with band energies, 2 runs (16 atoms, bands at 1 k-point): 14 s (32 k-points) and 17 s (54 k-points) on 4 vCPUs (Intel Xeon).", "HSE06 single point with band energies (16 atoms, 54 k-points, bands at 2 k-points): 21 s on 16 vCPUs (Intel Xeon).", "HSE06 single point, 3 runs (cell with vacuum): from 59 s (32 atoms, 6 k-points) to 3.8 min (112 atoms, 3 k-points) on 16 vCPUs (Intel Xeon), summing to 6.1 min.", "Together these used 16 vCPU-hours and 9 s of an H100.", "These runs were for 5 cuts of its faces together."]}}